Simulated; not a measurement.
{"formula": "C9H14Br2N4", "space_group": "P2_1/m", "property": "electric field gradients and quadrupole couplings", "method": {"name": "r²SCAN+rVV10", "program": "dft", "known_error": "In our tests on 74 crystals, 83 quadrupole couplings of various elements lay typically 10% from the measured ones, and within 25% four times in five, though small ones can be far off."}, "notes": ["The gradients are for atoms at rest. Vzz is the tensor's principal value of largest size. A coupling is the size of eQVzz/h, for the isotope's tabulated quadrupole moment Q (Stone, IAEA, INDC(NDS)-0833, 2021). A site's number counts its element's sites in the structure's order.", "Our tests had no ²H, and no ¹⁴N in a molecule. Where water or a CH₃, NH₃ or NH₄ group turns, a measured coupling is an average, and can be far smaller.", "The remaining notes are on the crystal's structure and ground state.", "In a crystal of molecules, the gap in r²SCAN+rVV10 was typically 35 to 45% narrower than by G₀W₀ in our tests."], "caution": "Some of these results are doubtful; see the notes after them.", "values": {"sites": {"C1": {"Vzz_1e21_V_per_m2": -4.48, "asymmetry": 0.79}, "C2": {"Vzz_1e21_V_per_m2": -2.88, "asymmetry": 0.26}, "C3": {"Vzz_1e21_V_per_m2": 4.3, "asymmetry": 0.11}, "C4": {"Vzz_1e21_V_per_m2": -2.16, "asymmetry": 0.08}, "C5": {"Vzz_1e21_V_per_m2": -2.73, "asymmetry": 0.49}, "H1": {"Vzz_1e21_V_per_m2": 2.45, "asymmetry": 0.08, "isotope": "2H", "quadrupole_coupling_size_MHz": 0.169, "highest_NQR_line_MHz": 0.131}, "H2": {"Vzz_1e21_V_per_m2": 2.33, "asymmetry": 0.07, "isotope": "2H", "quadrupole_coupling_size_MHz": 0.161, "highest_NQR_line_MHz": 0.123}, "H3": {"Vzz_1e21_V_per_m2": 2.64, "asymmetry": 0.1, "isotope": "2H", "quadrupole_coupling_size_MHz": 0.183, "highest_NQR_line_MHz": 0.142}, "H4": {"Vzz_1e21_V_per_m2": 2.7, "asymmetry": 0.09, "isotope": "2H", "quadrupole_coupling_size_MHz": 0.187, "highest_NQR_line_MHz": 0.144}, "H5": {"Vzz_1e21_V_per_m2": 2.74, "asymmetry": 0.06, "isotope": "2H", "quadrupole_coupling_size_MHz": 0.19, "highest_NQR_line_MHz": 0.145}, "H6": {"Vzz_1e21_V_per_m2": 2.68, "asymmetry": 0.11, "isotope": "2H", "quadrupole_coupling_size_MHz": 0.185, "highest_NQR_line_MHz": 0.144}, "H7": {"Vzz_1e21_V_per_m2": 2.69, "asymmetry": 0.11, "isotope": "2H", "quadrupole_coupling_size_MHz": 0.186, "highest_NQR_line_MHz": 0.145}, "H8": {"Vzz_1e21_V_per_m2": 2.64, "asymmetry": 0.08, "isotope": "2H", "quadrupole_coupling_size_MHz": 0.182, "highest_NQR_line_MHz": 0.14}, "N1": {"Vzz_1e21_V_per_m2": -5.07, "asymmetry": 0.1, "isotope": "14N", "quadrupole_coupling_size_MHz": 2.5, "highest_NQR_line_MHz": 1.94}, "N2": {"Vzz_1e21_V_per_m2": -3.92, "asymmetry": 0.14, "isotope": "14N", "quadrupole_coupling_size_MHz": 1.94, "highest_NQR_line_MHz": 1.52}, "Br1": {"Vzz_1e21_V_per_m2": -1.48, "asymmetry": 0.89, "Vzz_axis": "along a", "isotope": "79Br", "quadrupole_coupling_size_MHz": 11.1, "highest_NQR_line_MHz": 6.22}, "Br2": {"Vzz_1e21_V_per_m2": 1.15, "asymmetry": 0.96, "Vzz_axis": "along b", "isotope": "79Br", "quadrupole_coupling_size_MHz": 8.62, "highest_NQR_line_MHz": 4.93}}}, "structure": {"cell": {"a": 4.583, "b": 11.171, "c": 11.652, "beta": 94.57}, "sites": [["C", "2e", 0.1581, 0.25, 0.1645], ["C", "4f", 0.335, 0.504, 0.8333], ["C", "4f", 0.3307, 0.0847, 0.6351], ["C", "4f", 0.3644, 0.083, 0.2846], ["C", "4f", 0.4759, 0.5965, 0.8897], ["H", "2e", -0.0124, 0.25, 0.2247], ["H", "2e", 0.0663, 0.25, 0.0748], ["H", "4f", 0.1761, 0.0603, 0.8592], ["H", "4f", 0.1803, 0.1468, 0.6714], ["H", "4f", 0.2144, 0.0326, 0.5667], ["H", "4f", 0.2471, 0.1042, 0.3589], ["H", "4f", 0.4563, 0.6334, 0.9746], ["H", "4f", 0.4885, 0.6337, 0.3983], ["N", "4f", 0.3356, 0.1435, 0.1851], ["N", "4f", 0.4392, 0.0027, 0.726], ["Br", "2e", 0.8393, 0.25, 0.8646], ["Br", "2e", 0.8461, 0.25, 0.4376]], "relaxed_in": "r²SCAN+rVV10", "starting_structure": "a measured one from the Crystallography Open Database"}, "ground_state": {"method": "r²SCAN+rVV10", "program": "dft", "energy_above_hull_meV_per_atom": 217, "magnetic_order": "none"}, "notes_on_the_results": {"notes": ["By Löwdin's projections, Br1's p orbital along the axis of Vzz holds 1.92 electrons, and the two across it 1.91 each on average; Br2's p orbital along the axis of Vzz holds 1.91 electrons, and the two across it 1.91 each on average. These counts move charge from anions to cations, so they compare only between sites with like neighbours, and to about 0.03 electron. In our tests an imbalance of under 0.2 electron followed the gradient poorly.", "Where the asymmetry is near 1, Vzz's sign and axis say little.", "The remaining notes are on the crystal's structure and ground state.", "Its volume ends 7% smaller than in the measured structure from which it began. The calculation leaves out thermal and zero-point expansion."]}, "run_times": {"this_property": ["r²SCAN+rVV10 single point with electric field gradients (58 atoms, 72 k-points): 16 s on 16 vCPUs (AMD EPYC).", "r²SCAN+rVV10 single point (58 atoms, 72 k-points): 28 s on 16 vCPUs (Intel Xeon).", "Together these used 12 vCPU-minutes."]}}